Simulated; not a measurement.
{"formula": "KHgSbS3", "space_group": "C2/c", "property": "surface energy and band edges", "of": {"face": "(1 1 -3)", "termination": "half a plane of K, with S at 0.13 Å beneath it as cut"}, "method": {"name": "r²SCAN+rVV10 on a slab, with HSE06 for the band edges that are marked so", "program": "dft", "known_error": "In our tests on ten faces, ionisation energies were on average 0.4 eV off in HSE06 and 0.8 in r²SCAN, and up to 1.1 and 1.7 too low (MgO), and seven faces' affinities 0.3 and 0.4 eV off on average, and up to 0.9 and 1.2; the surface energy is untested."}, "notes": ["The cut leaves half of one plane on each side, and a face that ends in a whole plane can have very different values.", "The cut breaks 8.5 K–S (3.10 to 3.25 Å) and 2.8 Hg–S (2.47 to 2.80 Å) bonds per nm², for the two new faces together.", "The slab is bare and stoichiometric. A learned potential (PET-OMat) chose its cut and starting positions, from which r²SCAN+rVV10 relaxed it, with its middle held. A reconstruction may have been missed.", "The values leave out spin–orbit coupling.", "The remaining notes are on the crystal's structure and ground state.", "The gap in r²SCAN+rVV10 is typically 20 to 30% too narrow, by our tests."], "caution": "Some of these results are doubtful; see the notes after them.", "structure": {"cell": {"a": 9.018, "b": 8.582, "c": 16.936, "beta": 104.74}, "sites": [["K", "8f", 0.1791, 0.0677, 0.0798], ["Hg", "4e", 0, 0.3021, 0.25], ["Hg", "4e", 0, 0.8196, 0.25], ["Sb", "8f", 0.1696, 0.4175, 0.5942], ["S", "8f", 0.0287, 0.2255, 0.8972], ["S", "8f", 0.1092, 0.256, 0.3971], ["S", "8f", 0.2359, 0.4976, 0.7339]], "relaxed_in": "r²SCAN+rVV10", "starting_structure": "a measured one from the Crystallography Open Database", "slab": {"atoms": 120, "thickness_A": 22.5, "surface_cell": {"a": 6.22, "b": 23.03, "gamma": 100.1}}}, "values": {"surface_energy_J_per_m2": 0.38, "ionisation_energy_eV": 4.89, "electron_affinity_eV": 2.96, "ionisation_energy_hse06_eV": 5.23, "electron_affinity_hse06_eV": 2.67, "gap_at_face_eV": 1.93, "tensile_surface_stress_averaged_over_directions_N_per_m": 0.2, "outer_atoms_move_out_from_slab_middle_A": {"K": -0.17}}, "ground_state": {"method": "r²SCAN+rVV10", "program": "dft", "energy_above_hull_meV_per_atom": 1, "magnetic_order": "none"}, "notes_on_the_results": {"notes": ["Another cut of this face, which the learned potential puts about as low or lower, wasn't calculated to the end or failed a check."]}, "run_times": {"this_property": ["The learned potential PET-OMat, first guess at the structure, which DFT may not use (24 atoms): 13 s on 4 vCPUs (AMD EPYC).", "The learned potential PET-OMat, screening and relaxations of candidate slabs, 3 runs (at most 128 atoms): from 2.0 min (1 face) to 13 min (16 faces) on 16 vCPUs (AMD EPYC), summing to 18 min.", "r²SCAN+rVV10 relaxation in a fixed cell, 7 runs (cell with vacuum): from 17 s (24 atoms, 9 k-points, 6 steps) to 2.8 min (120 atoms, 3 k-points, 7 steps) on 16 vCPUs, summing to 7.8 min.", "r²SCAN+rVV10 single point, 12 runs: from 9 s (24 atoms, 16 k-points, cell with vacuum) to 2.0 min (72 atoms, 8 k-points, cell with vacuum) on 16 vCPUs, summing to 6.8 min.", "r²SCAN+rVV10 single point (24 atoms, 4 k-points, cell with vacuum): 30 s on 4 vCPUs (Intel Xeon).", "r²SCAN+rVV10 single point with band energies, 3 runs (cell with vacuum): from 59 s (48 atoms, 16 k-points, bands at 20 k-points) to 3.3 min (120 atoms, 4 k-points, bands at 11 k-points) on 16 vCPUs, summing to 5.5 min.", "r²SCAN+rVV10 single point with band energies, 2 runs (24 atoms, bands at 1 k-point): 32 s (15 k-points) and 39 s (18 k-points) on 4 vCPUs (Intel Xeon).", "HSE06 single point with band energies (24 atoms, 18 k-points, bands at 4 k-points): 35 s on 32 vCPUs (Intel Xeon).", "HSE06 single point, 3 runs (cell with vacuum): from 30 s (24 atoms, 4 k-points) to 3.9 min (72 atoms, 2 k-points) on 16 vCPUs (Intel Xeon), summing to 6.1 min.", "Together these used 12 vCPU-hours.", "These runs were for 4 cuts of its faces together."]}}